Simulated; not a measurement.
{"formula": "Ba2HfSe2S2", "space_group": "I4/mmm", "property": "point defect", "of": {"defect": "S vacancy"}, "method": {"name": "HSE06 supercell at one k-point, with the atoms held where r²SCAN+rVV10 left them after a search in PBEsol, and corrected for its size", "program": "VASP 6.6.1, with our DFT code for the band gap and the permittivities, and pydefect 0.10.1 for the correction", "known_error": "Seven anion vacancies' levels were 0.5 eV from measured ones on average."}, "notes": ["Charges from +2 to 0 were calculated, in a supercell of 56 atoms whose images lie 9.9 Å apart. There, at one mean-value k-point, away from Γ, VASP relaxed six defect structures with PBEsol, and then, with r²SCAN+rVV10, the best at each charge that the defect held. A relaxation stops, often at its first step in the second functional, once it is predicted to gain under 4 meV more in the first or 8 meV in the second, and that gain is counted. One that runs out of steps may have up to 50 meV left. The size correction (after Kumagai and Oba) uses a static permittivity of 17 to 30 by axis.", "A shallow level's depth isn't the hybrid's own, since the model takes its mass and permittivity from the study in r²SCAN.", "The remaining notes are on the crystal's structure and ground state.", "With spin–orbit coupling a gap in r²SCAN+rVV10 is usually too narrow, so it needn't be nearer the real one than the gap without."], "caution": "Some of these results are doubtful; see the notes after them.", "values": {"host_band_gap_eV": 1.41, "stable_charges": [2, 1, 0], "further_charges_may_be_stable": true, "transition_levels": [{"charges": "+2/+1", "above_valence_band_eV": 1.38, "below_conduction_band_eV": 0.03, "kind": "shallow donor"}, {"charges": "+1/0", "above_valence_band_eV": 1.41, "below_conduction_band_eV": 0.0, "kind": "shallow donor"}]}, "structure": {"cell": {"a": 4.939, "c": 16.352}, "sites": [["Ba", "4e", 0, 0, 0.3611], ["Hf", "2a", 0, 0, 0], ["Se", "4e", 0, 0, 0.1644], ["S", "4c", 0, 0.5, 0]], "relaxed_in": "r²SCAN+rVV10", "starting_structure": "a calculated one from the Alexandria database"}, "ground_state": {"method": "r²SCAN+rVV10", "program": "our DFT code", "energy_above_hull_meV_per_atom": 0, "magnetic_order": "none"}, "notes_on_the_results": {"notes": ["VASP then ran HSE06 on two of the defect's structures and on the perfect cell, with the atoms held. Those are the states that were stable in r²SCAN or might become so, and the hybrid hasn't tested any other charge. The valence-band top is the perfect cell's highest level, moved by r²SCAN's step from its k-point to the true top, and the gap of 1.4 eV is HSE06's by our DFT code. These values leave out spin–orbit coupling, which narrows the ground state's gap by 0.11 eV.", "As the Fermi level rises through the gap, the defect's charge goes from +2 to +1, then 0. (+2/+1) is shallow: no deeper state of its electron was found, and a hydrogen-like model with a calculated band mass of 0.28 free-electron masses binds it by roughly 0.025 eV. (+1/0) is shallow: no deeper state of its electron was found, and a hydrogen-like model with a calculated band mass of 0.28 free-electron masses binds it by under 0.01 eV. No negative state was found to be stable in the gap.", "Counting from the valence-band top, the study from r²SCAN+rVV10's energies, in the same gap, has (+2/+1) shallow, about 0.025 eV from the conduction-band bottom by a hydrogen-like model; (+1/0) shallow, under 0.01 eV from the conduction-band bottom by a hydrogen-like model.", "At a charge of +2, its 2 nearest Hf (at first 2.47 Å away) move about 0.1 Å outwards.", "No run was made at a negative charge, since the search stops where PBEsol shows no level of the defect's own for more electrons, so such a state isn't ruled out.", "The remaining notes are on the crystal's structure and ground state.", "At its size, the gap in r²SCAN+rVV10 is typically 20 to 40% too narrow, by our tests, and can be under half the real one."]}, "run_times": {"this_property": ["Our DFT code, r²SCAN single point, 2 runs (7 atoms): 9 s (75 k-points) and 11 s (243 k-points) on 4 vCPUs (AMD EPYC).", "Our DFT code, r²SCAN single point with band energies, 2 runs (7 atoms, 147 k-points): 10 s (bands at 7 k-points) and 16 s (bands at 65 k-points) on 4 vCPUs (AMD EPYC).", "Our DFT code, HSE06 single point with band energies (7 atoms, 72 k-points, bands at 1 k-point): 33 s on 16 vCPUs (AMD EPYC).", "Our DFT code, r²SCAN single point with band energies (7 atoms, 147 k-points, bands at 4 k-points): 15 s on 4 vCPUs (Intel Xeon).", "Our DFT code, r²SCAN DFPT Γ-point phonons, permittivity and Born charges with their ground state (7 atoms, 147 k-points, further k-points of its own for the field's response): 24 s on 16 vCPUs (AMD EPYC).", "pydefect, finite-size charge corrections, 8 runs: 2 to 3 s each on 4 vCPUs, summing to 19 s.", "Its runs, timed or not, include those on the perfect crystal, and the semilocal search for the defect's structures."]}}